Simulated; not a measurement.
{"formula": "TiFe2Co5", "space_group": "I4/mmm", "property": "magnetocrystalline anisotropy and orbital moments", "method": {"name": "r²SCAN with spin–orbit coupling, in the projected form, by second variation, summed by tetrahedra, without the spins' canting", "program": "dft", "known_error": "On 20 ferromagnetic metals in our tests, given their measured structures and orders, it had the measured easy direction for 16 and the anisotropy constant within a factor of two for 10, but another order can reverse its sign. r²SCAN has no unique form for spins that can tilt. On 60 random magnets with small cells, in the DFT code but with smearing, older PAW data and coarser k-meshes, the spin–orbit part in its multicollinear form, which we trust less, differed from the projected form's by a median of 21%, and had the other sign for 6."}, "notes": ["The anisotropy is for 0 K, and includes the dipolar energy. We haven't tested the orbital moments against measurements.", "An element's sites are numbered as they come in the structure.", "The remaining notes are on the crystal's structure and ground state.", "r²SCAN puts the magnetic metals Cr, Fe and Co too low in energy beside many of their compounds, so one that has been made can seem unstable, most of all where that element is among its competing phases.", "r²SCAN can give a metal moments that are too large, or that the real one lacks, and can choose the wrong order."], "structure": {"cell": {"a": 3.993, "c": 11.776}, "sites": [["Ti", "2a", 0, 0, 0], ["Fe", "4e", 0, 0, 0.2525], ["Co", "2b", 0, 0, 0.5], ["Co", "8g", 0, 0.5, 0.1304]], "relaxed_in": "r²SCAN", "starting_structure": "a calculated one from the Alexandria database"}, "values": {"anisotropy_constant_MJ_per_m3": -0.67, "anisotropy_energy_meV_per_magnetic_atom": -0.056, "easy_plane_at_right_angles_to": "c", "direction_is_clear_of_the_k_point_error": true, "field_that_turns_it_out_of_the_plane_T": 1.0, "spin_magnetisation_T": 1.68, "orbital_moments_μB": {"spins along c": {"Ti": -0.02, "Fe": 0.052, "Co1": 0.086, "Co2": 0.058}, "spins along a": {"Ti": -0.016, "Fe": 0.051, "Co1": 0.11, "Co2": 0.06}}}, "ground_state": {"method": "r²SCAN", "program": "dft", "energy_above_hull_meV_per_atom": 46, "magnetic_order": "ferrimagnetic"}, "notes_on_the_results": {"notes": ["Spin–orbit coupling is added to the collinear state by second variation. In r²SCAN the spin moments within atomic spheres are Ti −0.58, Fe 3.05, Co1 1.96, Co2 1.78 μB. The magnetic atoms are taken to be those of Fe, Co1 and Co2.", "The spins lie in the plane at right angles to c. Along c they cost 0.056 meV per magnetic atom more, so K = −0.67 MJ/m³, to within about 0.02 from the k-points and how they are summed.", "In meV per magnetic atom, the energy along a less that along c is made of −0.0386 from spin–orbit coupling in second variation with smearing, −0.0030 from removing the smearing and −0.0145 from the dipolar fields between the atoms (without a sample's shape). Half the change in each element's spin–orbit energy is Ti −0.0001, Fe +0.0111, Co −0.0490. That splits what two elements cause together equally between them, and would add up to the first part if second order were exact.", "Orbital moments are means over a site's atoms, projected on orthogonalised (Löwdin) atomic orbitals, in second variation, and positive where parallel to the atom's spin.", "As a magnet it has no easy axis, and so no magnetic hardness.", "The dipolar part is summed over the spin density of the run without spin–orbit coupling. It leaves out each atom's field on itself, taking an atom to be all the points that lie nearest to it. With touching spheres as the atoms, it would be −0.014 meV per magnetic atom, in place of −0.015.", "In its projected form, r²SCAN sees the spin density only along the direction that is being tested, so a tilt of the spins away from that direction has no exchange field. Symmetry lets the spins cant when they lie along some of these directions. The projected form leaves out the energy of that canting, which can exceed the whole anisotropy, and reverse its sign.", "The finest k-mesh has 4,096 points. The directions' energies are summed on it by tetrahedra, which have no smearing but converge more slowly with the k-mesh. The density, the spin and orbital moments and the elements' shares have a Gaussian smearing of 0.1 eV. The PAW data and the cutoff, of 561 eV, are the defaults of the DFT code."]}, "run_times": {"this_property": ["r²SCAN single point (8 atoms, 512 k-points, spin-polarised): 50 s on 4 vCPUs (Intel Xeon).", "NumPy and SciPy, dipolar sum over the spin density: 7 s on 4 vCPUs (Intel Xeon).", "r²SCAN single point with force-theorem magnetic anisotropy, continued from the converged state, 2 runs (8 atoms, 512 k-points, spin-polarised): 2.3 min and 6.4 min (4,096-point k-mesh for the non-self-consistent bands) on 4 vCPUs (Intel Xeon).", "Together these used 38 vCPU-minutes."]}}